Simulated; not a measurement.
{"formula": "LiAc2FeO6", "space_group": "Fm-3m", "property": "band gap", "method": {"name": "HSE06, without phonons or spin–orbit coupling, but for the values that name the coupling", "program": "dft", "known_error": "In our tests on 44 magnetic insulators of 3d metals, HSE06 missed the measured gap, mostly an edge of absorption, by 0.7 eV on average, and was usually too wide."}, "notes": ["Whether the gap is direct is judged in the zone of the magnetic cell, which is twice as large as the crystal's primitive cell and folds its bands.", "Excitations within a partly filled d shell can absorb light far below this gap.", "That is with the moments along c, and is only an estimate, since a magnet's band edges may be other states in the two methods.", "The remaining notes are on the crystal's structure and ground state.", "r²SCAN+U can choose the wrong magnetic order, or give one to a crystal that really has none."], "values": {"band_gap_eV": 2.57, "gap_type": "indirect", "least_direct_gap_eV": 2.8, "band_gap_with_spin_orbit_eV": 2.49, "sizes_of_the_largest_moments_within_atomic_spheres_μB": {"Fe": 2.68}}, "structure": {"cell": {"a": 7.797}, "sites": [["Li", "4a", 0, 0, 0], ["Fe", "4b", 0.5, 0.5, 0.5], ["Ac", "8c", 0.25, 0.25, 0.25], ["O", "24e", 0.2621, 0, 0]], "relaxed_in": "r²SCAN+U (U = 2.5 eV on Fe)", "starting_structure": "a calculated one from the Alexandria database"}, "ground_state": {"method": "r²SCAN+U", "program": "dft", "energy_above_hull_meV_per_atom": 0, "band_gap_eV": 1.58, "band_gap_with_spin_orbit_eV": 1.5, "magnetic_order": "antiferromagnetic"}, "notes_on_the_results": {"notes": ["The gap with spin–orbit coupling is HSE06's, less the 0.08 eV that the coupling takes from the gap in r²SCAN+U on this structure.", "The remaining notes are on the crystal's structure and ground state.", "The crystal's relaxation began in space group C2/m with 10 atoms in the primitive cell, and ended within 0.03 Å of the higher symmetry of space group Fm-3m."]}, "run_times": {"this_property": ["HSE06 single point with band energies (20 atoms, 32 k-points, bands at 1 k-point, spin-polarised): 46 s on 32 vCPUs (AMD EPYC)."]}}